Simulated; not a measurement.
{"property": "formation energy and charge levels of a defect in a 2D semiconductor or insulator", "host": "monolayer h-BN (honeycomb)", "formula": "BN", "defect": "Mn on a site of B", "symbol": "Mn_B", "series": ["Atoms on a site of B, in monolayer h-BN, with what is put in changing", "Monolayers with Mn on the site of a cation, with the host changing"], "method": "Plane-wave PAW DFT in our DFT code, on a free-standing monolayer that repeats only in its plane, with no symmetry and no vibrations. r²SCAN+rVV10 made 78 rough relaxations in a cell of 50 sites at one k-point, from different sites, remade bonds, random moves and net spins, and from the lowest neutral shapes among 120 relaxations in the learned potential PET-MAD and in another. r²SCAN+rVV10 relaxed the lowest few at each charge in the main cell of 162 sites at Γ, and HSE06, which has no dispersion here, relaxed the lowest few of those, and each charge's shape at the next. r²SCAN+rVV10 also tried HSE06's lowest. rev-vdW-DF2 relaxed only r²SCAN+rVV10's lowest, or failing that HSE06's. Each of these three functionals has its own lattice, which is held. Forces were brought under 0.025 eV/Å. The charges from −2 to +2 were tried. The screened hybrid is a single point on HSE06's structure. It is r²SCAN with a share of exact exchange that follows the sheet's calculated screening, from 18% at short range to 100% at long range. Spin–orbit coupling is only in the values that name it, which are single points with any moment along the normal. Each listed charge's lowest state in the main cell was tested by our DFT code's search for lower electronic states. A charged cell is corrected to a lone defect by our own form of the dielectric-slab correction (after Komsa and others, Phys. Rev. X 4, 031044), with r²SCAN+rVV10's static polarisabilities and the far atoms' potentials.", "lab_check_and_known_error": "This kind missed its lab check for levels, sites and ionisation energies, and passed it for the type of doping. The levels were measured by tunnelling in Mo and W dichalcogenides on substrates, while these sheets are free, and are themselves uncertain by 0.1 to 0.35 eV. With spin–orbit shifts added, HSE06's one-electron levels missed 21 measured depths by 0.30 eV on average (14% of the gap, against a mark of 10%), mostly by being shallower, and ordered 87% of clearly different pairs rightly. Its charge transition levels missed 12 by 0.29 eV (15%), the screened hybrid's by 0.27 (14%), and both ordered only 55% rightly. HSE06 had the measured type of doping in 24 of 26 cases, and the site, shape or spin in 10 of 14, some of them measured on thicker crystals, and two hosts' ionisation energies missed by 3% on average. Before doubtful measurements were set aside those were 25 of 29, 10 of 15 and, for three hosts, 6%. No formation energy was checked against a measurement. In r²SCAN+rVV10, and mostly in Mo and W dichalcogenides, a cell about twice as large moved formation energies and levels by 0.02 eV on average (under 1% of the mean energy or gap), though a shallow carrier's can move by 0.2. In that functional VASP repeated 49 formation energies to 0.02 eV on average (0.7% of their mean size), and 99 levels to under 0.01 eV (0.3% of the gap). In 59 cases from across this kind, a search with three times the starts found an HSE06 state that was over 0.1 eV lower (4% of a typical gap) at 10 of 195 charges, by up to 0.85 eV, though at none in a Mo or W dichalcogenide.", "definitions": "A defect counts as named while its guests stay near their sites and no other atom leaves its own by most of a bond. Other defects of the same atoms, such as swaps, weren't searched in full. Charge transition levels are thermodynamic, between the lowest shapes and spins found at each charge, and include the weakly screened energy of charging a sheet in vacuum. Of the band gaps, only the screened hybrid's and G₀W₀'s have that energy too, so a level just beyond another method's edge (a negative depth) can be inside a free sheet's gap. The screened hybrid's depths can be a few tenths of an eV too large, as its gap is mostly wider than G₀W₀'s and lacks spin–orbit coupling. A substrate or a dielectric would narrow the gap, and make donors and acceptors shallower. A carrier spreads over the cell if its mean weight on the outer half of the atoms is over 60% of that on all. A charge that is only such a carrier isn't counted, and a method that doesn't hold a charge has no value for its levels. A defect that is positive at mid-gap acts as a donor, and one that is negative as an acceptor, while a neutral one may still be a deep trap. There two charges are given where a level lies within 0.1 eV, and a neutral defect's spread carrier counts as given up. The screening length is 2π times the in-plane polarisability. One-electron levels are Kohn–Sham eigenvalues above that method's valence band, aligned by the far atoms with no charge correction. They're among the ten bands on either side of the last filled one, less those that spread over the cell. Without spin or spin–orbit coupling each holds two electrons. HSE06's solid reservoirs have r²SCAN+rVV10's cells, which are scaled to its own minimum unless they hold layers, chains or molecules. In a limit that is rich in one of the host's elements, the monolayer sets the other's, and no further compound is considered. A method in which the monolayer is unstable against its elements has no such limits. Heights count from the bent sheet, and nearest atoms are in Å from the defect's middle, with z along the normal. Moments are Hirshfeld's. A small v is a vacancy.", "notes": ["The bottom of this sheet's conduction band is a weakly bound state near the vacuum level, so depths from it are less sure.", "The functionals differ over magnetic metals, and HSE06 suits them least, so formation energies from metallic Mn are less sure, though the levels don't rest on that. In HSE06, r²SCAN+rVV10 and rev-vdW-DF2 that metal has 4.0, 2.8 and 0.5 μB, and a cohesion of 2.3, 3.3 and 4.0 eV an atom.", "Mn_B(+1) bends or strains the whole cell, so its energy depends on the cell's size.", "Mn_B(-1) bends or strains the whole cell, so its energy depends on the cell's size.", "At the charge +2, HSE06 didn't hold a further hole at the defect.", "At the charge -2, HSE06 didn't hold a further electron at the defect."], "host_values": {"lattice_constants_Å": {"HSE06": [2.495], "r²SCAN+rVV10": [2.499], "rev-vdW-DF2": [2.509]}, "bonds_in_HSE06_Å": {"B–N": [1.44]}, "band_gap_eV": {"HSE06": 5.67, "screened hybrid": 7.72, "r²SCAN+rVV10": 5.21, "rev-vdW-DF2": 4.36, "r²SCAN+rVV10 with spin–orbit coupling": 5.21, "G₀W₀ from r²SCAN, on HSE06's structure": 7.34}, "valence_band_from_the_vacuum_eV": {"HSE06": -6.57, "screened hybrid": -7.85, "r²SCAN+rVV10": -6.04, "rev-vdW-DF2": -5.97, "r²SCAN+rVV10 with spin–orbit coupling": -6.04}, "static_screening_length_in_r²SCAN+rVV10_Å": 8.6, "formation_energy_eV_per_formula_unit": {"HSE06": -2.67, "r²SCAN+rVV10": -2.69, "rev-vdW-DF2": -2.55}}, "formation_energy_when_neutral_eV": {"caution": "Some of these results are doubtful; see the notes after them.", "from α-Mn and α-B": {"HSE06": 5.32, "r²SCAN+rVV10": 5.25, "rev-vdW-DF2": 5.72}, "on the two limits": "They are lower bounds, since a guest's own compounds with the host's elements may form first, which can raise them by several eV.", "B-rich, with Mn from α-Mn": {"HSE06": 5.32, "r²SCAN+rVV10": 5.25, "rev-vdW-DF2": 5.72}, "N-rich, with Mn from α-Mn": {"HSE06": 2.65, "r²SCAN+rVV10": 2.56, "rev-vdW-DF2": 3.17}, "notes_on_the_results": {"caution": ["The defect bends or strains the whole cell, so its energies depend on the cell's size, and a substrate would change them."]}}, "charge_with_the_Fermi_level_at_mid_gap": {"HSE06": "0", "screened hybrid": "0", "r²SCAN+rVV10": "0", "rev-vdW-DF2": "0"}, "charges_stable_within_the_gap": {"HSE06": [1, 0, -1], "screened hybrid": [1, 0, -1]}, "charge_transition_levels": [{"transition": "(+1/0)", "from_the_vacuum_eV": {"HSE06": -5.95, "screened hybrid": -6.06, "r²SCAN+rVV10": -5.47, "rev-vdW-DF2": -5.38, "r²SCAN+rVV10 with spin–orbit coupling": -5.46}, "above_the_valence_band_eV": {"HSE06": 0.62, "screened hybrid": 1.78, "r²SCAN+rVV10": 0.58, "rev-vdW-DF2": 0.6, "r²SCAN+rVV10 with spin–orbit coupling": 0.58}, "below_the_conduction_band_eV": {"HSE06": 5.05, "screened hybrid": 5.94, "r²SCAN+rVV10": 4.63, "rev-vdW-DF2": 3.77, "r²SCAN+rVV10 with spin–orbit coupling": 4.63}}, {"transition": "(0/-1)", "from_the_vacuum_eV": {"HSE06": -3.2, "screened hybrid": -3.32, "r²SCAN+rVV10": -2.86, "rev-vdW-DF2": -2.86, "r²SCAN+rVV10 with spin–orbit coupling": -2.86}, "above_the_valence_band_eV": {"HSE06": 3.36, "screened hybrid": 4.53, "r²SCAN+rVV10": 3.19, "rev-vdW-DF2": 3.12, "r²SCAN+rVV10 with spin–orbit coupling": 3.18}, "below_the_conduction_band_eV": {"HSE06": 2.3, "screened hybrid": 3.2, "r²SCAN+rVV10": 2.02, "rev-vdW-DF2": 1.25, "r²SCAN+rVV10 with spin–orbit coupling": 2.02}}], "agreement_of_the_methods": "HSE06, r²SCAN+rVV10 and rev-vdW-DF2 agree on the sign of the formation energy from the elements, and span 0.47 eV, or 8% of the largest. HSE06, screened hybrid, r²SCAN+rVV10 and rev-vdW-DF2 agree on its charge at mid-gap. From the vacuum, the 4 functionals' (+1/0) levels span 0.68 eV, or 12% of HSE06's gap. From the vacuum, the 4 functionals' (0/-1) levels span 0.46 eV, or 8% of HSE06's gap.", "states": [{"charge": 1, "method": "HSE06", "net_spin_μB": 3, "structure": "One Mn lies 0.94 Å along the normal from a site of B, with 3 N at 1.75 Å. The sheet bends by 0.7 Å across the cell.", "largest_moments_μB": ["Mn 2.94"], "Bader_charges_e": ["Mn +1.58"], "one_electron_levels_in_the_gap_eV": {"HSE06": ["1.69 (×2): up, empty, 48% on Mn, 43% on N, 9% on B", "3.86: up, empty, 64% on Mn, 24% on N, 12% on B", "5.50: up, empty, 76% on B, 24% on N", "5.66 (×2): up, empty, 69% on B, 29% on N", "2.38: down, empty, 85% on Mn, 12% on N", "2.67 (×2): down, empty, 75% on Mn, 16% on N, 9% on B", "3.22 (×2): down, empty, 65% on Mn, 26% on N, 8% on B", "4.75: down, empty, 49% on Mn, 29% on N, 22% on B", "5.55: down, empty, 76% on B, 24% on N"], "r²SCAN+rVV10 with spin–orbit coupling": ["1.01 (×2): empty", "1.32: empty", "1.45 (×2): empty", "2.13 (×2): empty", "3.29: empty", "4.24: empty", "4.76: empty", "4.81: empty", "4.93 (×2): empty", "5.00 (×2): empty", "5.14 (×2): empty", "5.20 (×2): empty"]}, "charge_correction_eV": 0.94, "nearest_atoms": ["Mn 0.00 0.00 1.58", "N 0.00 1.59 0.84", "N -1.37 -0.79 0.84", "N 1.37 -0.79 0.84", "B -1.28 2.21 0.54", "B 1.27 -2.22 0.55", "B 2.56 0.01 0.55", "B 1.28 2.21 0.55", "B -2.56 0.01 0.54", "B -1.27 -2.22 0.54", "N 2.51 1.45 0.50", "N -2.51 1.45 0.50", "N 0.00 -2.89 0.50"]}, {"charge": 0, "method": "HSE06", "net_spin_μB": 4, "structure": "One Mn lies 1.03 Å along the normal from a site of B, with 3 N at 1.81 (×2) and 1.87 Å. The sheet bends by 0.9 Å across the cell.", "largest_moments_μB": ["Mn 3.73", "N 0.12"], "Bader_charges_e": ["Mn +1.50"], "one_electron_levels_in_the_gap_eV": {"HSE06": ["0.99: up, filled, 54% on N, 35% on Mn, 11% on B", "3.03: up, empty, 52% on Mn, 39% on N, 8% on B", "4.66: up, empty, 63% on Mn, 24% on N, 13% on B", "4.39: down, empty, 83% on Mn, 12% on N, 5% on B", "4.89 (×2): down, empty, 74% on Mn, 15% on N, 12% on B", "5.14: down, empty, 68% on Mn, 19% on N, 13% on B", "5.43: down, empty, 58% on Mn, 24% on N, 19% on B"], "r²SCAN+rVV10 with spin–orbit coupling": ["0.07: filled", "0.11: filled", "1.54: filled", "2.15: empty", "3.41: empty", "3.64 (×2): empty", "3.95: empty", "4.00: empty", "4.42: empty", "5.08: empty"]}, "nearest_atoms": ["Mn 0.02 0.01 1.88", "N 1.40 -0.78 1.02", "N 0.03 1.61 1.03", "N -1.51 -0.88 1.27", "B 1.25 -2.19 0.74", "B -1.27 2.18 0.75", "B 2.55 0.00 0.68", "B 1.27 2.21 0.68", "B -2.59 -0.06 0.83", "B -1.35 -2.22 0.83", "N -2.51 1.41 0.75", "N -0.04 -2.89 0.74", "N 2.51 1.45 0.61"]}, {"charge": -1, "method": "HSE06", "net_spin_μB": 5, "structure": "One Mn lies 1.23 Å along the normal from a site of B, with 3 N at 1.94 Å. The sheet bends by 1.1 Å across the cell.", "largest_moments_μB": ["Mn 4.56", "N 0.08", "N 0.08", "N 0.08"], "Bader_charges_e": ["Mn +1.27"], "one_electron_levels_in_the_gap_eV": {"HSE06": ["0.90 (×2): up, filled, 59% on N, 26% on Mn, 15% on B", "1.05: up, filled, 63% on N, 27% on Mn, 10% on B", "2.46 (×2): up, filled, 47% on N, 44% on Mn, 9% on B", "5.12: up, empty, 62% on Mn, 24% on N, 14% on B", "0.11 (×2): down, filled, 85% on N, 14% on B", "0.58: down, filled, 85% on N, 11% on B", "0.82 (×2): down, filled, 80% on N, 16% on B, 5% on Mn"], "r²SCAN+rVV10 with spin–orbit coupling": ["0.12 (×2): filled", "0.22 (×2): filled", "0.55: filled", "0.81 (×2): filled", "1.30: filled", "1.33 (×2): filled", "2.92 (×2): filled", "4.47: empty"]}, "charge_correction_eV": 0.87, "nearest_atoms": ["Mn 0.00 0.00 2.22", "N 0.00 1.71 1.30", "N 1.47 -0.85 1.29", "N -1.48 -0.85 1.31", "B 2.54 -0.04 0.87", "B 1.30 -2.18 0.88", "B 1.24 2.23 0.88", "B -1.24 2.22 0.89", "B -1.31 -2.19 0.88", "B -2.55 -0.04 0.89"]}], "run_times": ["r²SCAN+rVV10 single point in our DFT code (50 atoms): 9 s on 4 vCPUs (AMD EPYC).", "r²SCAN+rVV10 rough relaxations of the search, up to eight in turn, in our DFT code, 18 runs (50 atoms): 53 to 5,227 s each on 4 vCPUs (AMD EPYC, Intel Xeon).", "relaxations with a learned potential, and not DFT (50 atoms): 12 s on one shared H100.", "relaxations with the learned potential PET-MAD, and not DFT (50 atoms): 108 s on 16 vCPUs (Intel Xeon).", "r²SCAN+rVV10 single point in our DFT code, 5 runs (162 atoms): 28 to 126 s each on 16 vCPUs (AMD EPYC, AMD EPYC 9755, Intel Xeon).", "r²SCAN+rVV10 relaxation in our DFT code, 7 runs (162 atoms): 176 to 4,432 s each on 16 vCPUs (AMD EPYC, AMD EPYC 9755, Intel Xeon).", "HSE06 single point in our DFT code (162 atoms): 16 s on one H200.", "HSE06 relaxation in our DFT code, 9 runs (162 atoms): 21 to 96 s each on one H100.", "HSE06 search for a lower electronic state in our DFT code, 3 runs (162 atoms): 42 to 56 s each on one H100.", "r²SCAN+rVV10 search for a lower electronic state in our DFT code, 3 runs (162 atoms): 137 to 203 s each on 16 vCPUs (AMD EPYC).", "screened hybrid single point in our DFT code (162 atoms): 33 s on one H200.", "screened hybrid single point with a search for a lower electronic state in our DFT code, 3 runs (162 atoms): 102 to 107 s each on one H100.", "rev-vdW-DF2 single point in our DFT code (162 atoms): 27 s on 16 vCPUs (AMD EPYC).", "rev-vdW-DF2 relaxation with a search for a lower electronic state in our DFT code, 3 runs (162 atoms): 226 to 294 s each on 16 vCPUs (AMD EPYC, AMD EPYC 9755).", "r²SCAN+rVV10 spin–orbit single point in our DFT code (162 atoms): 14 s on one H200.", "r²SCAN+rVV10 spin–orbit single point with a search for a lower electronic state in our DFT code, 3 runs (162 atoms): 22 to 35 s each on one H100."]}